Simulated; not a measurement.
{"formula": "SiC", "space_group": "P6_3mc", "property": "a dopant's or impurity's charge states, levels and formation energy", "of": {"defect": "Mn on Si's site", "site": ["Si", "2a", 0, 0, 0]}, "series": ["Guests on Si's site in SiC (P6_3mc)", "Mn on Si's site in different crystals"], "results": {"r²SCAN": {"method": {"name": "r²SCAN supercell at one k-point, searched from several starting structures in PBEsol, corrected for its size, and set against HSE06's band edges, with the energies of the states that are stable or nearly so from a larger supercell of 184 atoms", "program": "VASP 6.6.1 for the supercells and the alignment of the band edges, and our DFT code for the host's permittivities, gap in HSE06 and competing phases, with our own scripts for the search, the relaxations and the size correction", "known_error": "As it's run here, against 45 measured levels of 3d metals on a site (19 in Si or Ge), this method was 0.21 eV off on average, or 17% of the gap (101% at worst), and mostly too high, where guessing mid-gap is 24% off. Any that it didn't find in the gap (8) count as at its edge. That missed our pass mark, since it often mistook the change from one guest to another. As it's run here, 30 levels of 3d metals were 0.19 eV from measured ones on average, or 22% of their mean depth, and mostly too high. Any that it didn't find in the gap (1) count as at its edge. The tests of the method as it's run here weren't blind: the calculation, and our rules for which values count, were refined after results on those cases had been seen, though nothing was fitted to them. With earlier builds and no larger supercell, a blind test passed our mark on 28 levels of Ti to Cu, nearly all in tetrahedral semiconductors, whose depths were 0.18 eV from measured ones on average (21% of the mean depth), though both in gaps of over 3.5 eV were 0.8 eV too high. Formation energies were checked only for 8 interstitial 3d metals in Si, and were 0.43 eV (16%) from measured ones on average, and mostly too low.", "formation_energies": "They are VASP's, all lowered by 0.04 eV, which is our DFT code's difference from it on single points at a charge of 0, each with its own elements. That is because VASP's PAW files here are lighter."}, "values": {"host_band_gap_in_HSE06_eV": 3.14, "stable_charges": [1, 0, -1, -2], "transition_levels": [{"charges": "+1/0", "above_valence_band_eV": 1.46, "below_conduction_band_eV": 1.68}, {"charges": "0/-1", "above_valence_band_eV": 1.91, "below_conduction_band_eV": 1.23}, {"charges": "-1/-2", "above_valence_band_eV": 2.48, "below_conduction_band_eV": 0.66}], "formation_energy_with_fermi_level_at_valence_band_top_eV": {"+1": 1.22, "0": 2.68, "-1": 4.58, "-2": 7.06}, "formation_energy_with_fermi_level_in_mid_gap_eV": 2.68, "growth_for_these_energies": {"favours_the_defect": "most", "chemical_potentials_from_elements_at_0_K_eV": {"Mn": -0.39, "Si": -0.59}, "in_equilibrium_with": ["elemental C", "solid Mn₅Si₃ from the Materials Project"]}, "unpaired_electrons": {"+1": 2, "0": 3, "-1": 4, "-2": 5}}, "bader_charges": {"method": "Bader's partition of r²SCAN's density in our DFT code, on VASP's structures and spins, in units of e. They are usually much smaller than formal charges.", "by_the_cell's_charge": {"+1": {"guest": 1.3, "atom_that_it_replaces": 2.9, "nearest_neighbours": [{"element": "C", "count": 4, "mean_charge": -2.35, "in_the_perfect_crystal": -2.89}]}, "0": {"guest": 1.29, "atom_that_it_replaces": 2.9, "nearest_neighbours": [{"element": "C", "count": 4, "mean_charge": -2.51, "in_the_perfect_crystal": -2.89}]}, "−1": {"guest": 1.25, "atom_that_it_replaces": 2.9, "nearest_neighbours": [{"element": "C", "count": 4, "mean_charge": -2.66, "in_the_perfect_crystal": -2.89}]}, "−2": {"guest": 1.16, "atom_that_it_replaces": 2.9, "nearest_neighbours": [{"element": "C", "count": 4, "mean_charge": -2.79, "in_the_perfect_crystal": -2.89}]}}}, "second_code": {"method": "Our DFT code repeated the stable states in r²SCAN as single points on VASP's structures and spins, with its own PAW files and its own energies of the elements. It then searched each for a lower electronic state, with the spin free and the atoms held. The structures, the band edges, any change in a larger supercell and any hydrogen-like estimate are taken from the first calculation, so those aren't checked.", "levels_above_valence_band": {"(+1/0)": {"VASP_eV": 1.46, "dft_eV": 1.48, "difference_as_percent_of_the_gap": 0.5}, "(0/−1)": {"VASP_eV": 1.91, "dft_eV": 1.91, "difference_as_percent_of_the_gap": 0.2}, "(−1/−2)": {"VASP_eV": 2.48, "dft_eV": 2.48, "difference_as_percent_of_the_gap": 0.1}}, "formation_energy_from_the_elements_in_mid_gap": {"VASP_eV": 2.93, "dft_eV": 2.88, "difference_as_percent": -1.5}, "search_by_charge": {"+1": "It found no state more than 0.05 eV lower.", "0": "It found no state more than 0.05 eV lower.", "−1": "It found no state more than 0.05 eV lower.", "−2": "It found no state more than 0.05 eV lower."}}}, "HSE06": {"method": {"name": "HSE06 supercell at one k-point, with the atoms relaxed from where r²SCAN left them after a search in PBEsol, and corrected for its size, with r²SCAN's changes of energy in a larger supercell of 184 atoms", "program": "Our DFT code, after the semilocal runs in VASP 6.6.1, with our own scripts for the search, the relaxations and the size correction", "known_error": "As it's run here, against 45 measured levels of 3d metals on a site (19 in Si or Ge), this method was 0.18 eV off on average, or 16% of the gap (101% at worst), where guessing mid-gap is 24% off. Any that it didn't find in the gap (7) count as at its edge. That missed our pass mark, since it often mistook the change from one guest to another. As it's run here, 30 levels of 3d metals were 0.18 eV from measured ones on average, or 21% of their mean depth. Any that it didn't find in the gap (5) count as at its edge. The tests of the method as it's run here weren't blind: the calculation, and our rules for which values count, were refined after results on those cases had been seen, though nothing was fitted to them."}, "values": {"host_band_gap_eV": 3.14, "stable_charges": [1, 0, -1, -2], "transition_levels": [{"charges": "+1/0", "above_valence_band_eV": 1.05, "below_conduction_band_eV": 2.09}, {"charges": "0/-1", "above_valence_band_eV": 1.5, "below_conduction_band_eV": 1.64}, {"charges": "-1/-2", "above_valence_band_eV": 2.11, "below_conduction_band_eV": 1.03}], "capture_of_a_carrier": {"charge_before": 0, "captures": "electron", "zero_phonon_line_eV": 1.64, "relaxation_energy_eV": 0.38, "mean_phonon_energy_meV": 87, "huang_rhys_factor": 4.4, "classical_barrier_to_nonradiative_capture_eV": 1.03, "emission_peak_if_radiative_eV": 1.26, "emission_width_at_300_K_eV": 0.45}}}, "DD-RSH-CAM": {"method": {"name": "DD-RSH-CAM supercell at one k-point, with the atoms relaxed from where r²SCAN left them after a search in PBEsol, and corrected for its size, with r²SCAN's changes of energy in a larger supercell of 184 atoms", "program": "Our DFT code, after the semilocal runs in VASP 6.6.1, with our own scripts for the search, the relaxations and the size correction", "known_error": "As it's run here, against 42 measured levels of 3d metals on a site (19 in Si or Ge), this method was 0.23 eV off on average, or 19% of the gap (89% at worst), where guessing mid-gap is 24% off. Any that it didn't find in the gap (7) count as at its edge. That missed our pass mark, since it often mistook the change from one guest to another. It gave no value for 3 more. As it's run here, 27 levels of 3d metals were 0.44 eV from measured ones on average, or 51% of their mean depth. We count that as a miss. Any that it didn't find in the gap (7) count as at its edge. It gave no value for 3 more, which may be the harder ones. The tests of the method as it's run here weren't blind: the calculation, and our rules for which values count, were refined after results on those cases had been seen, though nothing was fitted to them."}, "values": {"host_band_gap_eV": 3.34, "stable_charges": [1, 0, -1, -2], "transition_levels": [{"charges": "+1/0", "above_valence_band_eV": 0.91, "below_conduction_band_eV": 2.42}, {"charges": "0/-1", "above_valence_band_eV": 1.41, "below_conduction_band_eV": 1.92}, {"charges": "-1/-2", "above_valence_band_eV": 1.98, "below_conduction_band_eV": 1.36}], "capture_of_a_carrier": {"charge_before": 0, "captures": "electron", "zero_phonon_line_eV": 1.92, "relaxation_energy_eV": 0.28, "mean_phonon_energy_meV": 87, "huang_rhys_factor": 3.3, "classical_barrier_to_nonradiative_capture_eV": 2.39, "emission_peak_if_radiative_eV": 1.64, "emission_width_at_300_K_eV": 0.38}}}}, "formation_energy_from_the_elements_in_mid_gap": {"about": "The guest comes from its element at 0 K, and any atom that it replaces returns to its own, so no compound limits their chemical potentials. The Fermi level is in the middle of HSE06's gap, and each method has its own lowest charge there. The elements have r²SCAN's structures and magnetic orders in each method, but for weak moments and moves worth under 0.05 eV, and any change that r²SCAN found in a larger supercell is added in each. Unless it's noted otherwise, the r²SCAN and rev-vdW-DF2 values are VASP's, shifted by our DFT code's difference from it on single points in r²SCAN. The HSE06 value comes from the same code and supercells as its levels, with no dispersion forces. The rev-vdW-DF2 value comes from single points in VASP on r²SCAN's structures and spins, at each charge within 0.5 eV of the lowest in r²SCAN. HSE06's and rev-vdW-DF2's formation energies haven't been checked against measurements. The charge in mid-gap is 0 in r²SCAN, −1 in HSE06, +1 in rev-vdW-DF2. HSE06's value rests on elemental Mn, and a hybrid is poorly suited to a magnetic metal.", "r²SCAN": {"program": "VASP, shifted towards our DFT code", "charge": 0, "energy_eV": 2.88}, "HSE06": {"program": "our DFT code", "charge": -1, "energy_eV": 3.12, "by_charge_with_fermi_level_at_valence_band_top_eV": {"+1": 2.14, "0": 3.19, "−1": 4.69, "−2": 6.79}}, "rev-vdW-DF2": {"program": "VASP, shifted towards our DFT code", "charge": 1, "energy_eV": 3.03}, "agreement": {"on_the_sign": "they agree", "spread_eV": 0.24, "spread_as_percent_of_the_mean_size": 8}}, "explaining_quantities": {"about": "These are for the first supercell, and the charges that came out stable, except those whose energy is only an estimate. Each functional relaxes from the last one's structure, and stops once it's predicted to gain under 8 meV more (16 in r²SCAN, after its first step), so distances may be a few hundredths of an Å off its own minimum, or still the last one's. One k-point can split bonds that should be equal, by as much as 6% for a soft centre in a narrow gap, and so a splitting of that size doesn't show a real distortion. A guest's move off its site may be false too. Orbitals are Kohn–Sham ones at the supercell's one k-point, which misses the band edges, and count from that functional's own valence-band top with no correction for the cell's charge, so they aren't transition levels. The nearest atoms needn't all be bonded.", "host_band_edges_on_r²SCAN's_structure_with_the_mean_potentials_aligned": {"r²SCAN": {"valence_band_top_eV": 0.0, "conduction_band_bottom_eV": 2.61}, "HSE06": {"valence_band_top_eV": -0.48, "conduction_band_bottom_eV": 2.66}}, "host_static_permittivity_in_r²SCAN_principal_values": [9.8, 9.8, 10.4], "r²SCAN": {"moments_and_shares": "within VASP's atomic spheres", "nearest_atoms_of_the_replaced_atom_Å": {"C": [1.88, 1.88, 1.88, 1.89]}, "by_charge": {"+1": {"nearest_atoms_Å": {"C": [1.9, 1.91, 1.9, 1.91]}, "guest_off_its_site_Å": 0.02, "largest_move_of_a_host_atom_Å": 0.03, "the_cell's_moment_μB": 2, "moment_on_the_guest_μB": 2.24, "highest_filled_orbital": {"eV": -0.24, "percent_on_the_guest": 4}, "lowest_empty_orbital": {"eV": 1.29, "percent_on_the_guest": 56}}, "0": {"nearest_atoms_Å": {"C": [1.95, 1.96, 1.96, 1.97]}, "guest_off_its_site_Å": 0.05, "largest_move_of_a_host_atom_Å": 0.12, "the_cell's_moment_μB": 3, "moment_on_the_guest_μB": 2.9, "highest_filled_orbital": {"eV": 1.0, "percent_on_the_guest": 51}, "lowest_empty_orbital": {"eV": 1.46, "percent_on_the_guest": 53}}, "-1": {"nearest_atoms_Å": {"C": [1.99, 2.02, 2.02, 2.03]}, "guest_off_its_site_Å": 0.02, "largest_move_of_a_host_atom_Å": 0.15, "the_cell's_moment_μB": 4, "moment_on_the_guest_μB": 3.46, "highest_filled_orbital": {"eV": 1.26, "percent_on_the_guest": 50}, "lowest_empty_orbital": {"eV": 1.61, "percent_on_the_guest": 58}}, "-2": {"nearest_atoms_Å": {"C": [2.05, 2.07, 2.07, 2.07]}, "guest_off_its_site_Å": 0.03, "largest_move_of_a_host_atom_Å": 0.19, "the_cell's_moment_μB": 5, "moment_on_the_guest_μB": 3.99, "highest_filled_orbital": {"eV": 1.52, "percent_on_the_guest": 57}, "lowest_empty_orbital": {"eV": 3.07, "percent_on_the_guest": 3}}}}, "HSE06": {"moments_and_shares": "Hirshfeld's and Voronoi's, in our DFT code", "nearest_atoms_of_the_replaced_atom_Å": {"C": [1.88, 1.88, 1.88, 1.89]}, "by_charge": {"+1": {"nearest_atoms_Å": {"C": [1.91, 1.91, 1.91, 1.92]}, "guest_off_its_site_Å": 0.02, "largest_move_of_a_host_atom_Å": 0.04, "the_cell's_moment_μB": 2, "moment_on_the_guest_μB": 2.53, "highest_filled_orbital": {"eV": -0.26, "percent_on_the_guest": 1}, "lowest_empty_orbital": {"eV": 1.76, "percent_on_the_guest": 30}}, "0": {"nearest_atoms_Å": {"C": [1.96, 1.96, 1.97, 1.98]}, "guest_off_its_site_Å": 0.05, "largest_move_of_a_host_atom_Å": 0.13, "the_cell's_moment_μB": 3, "moment_on_the_guest_μB": 3.14, "highest_filled_orbital": {"eV": 0.67, "percent_on_the_guest": 23}, "lowest_empty_orbital": {"eV": 1.91, "percent_on_the_guest": 29}}, "-1": {"nearest_atoms_Å": {"C": [2.0, 2.02, 2.03, 2.03]}, "guest_off_its_site_Å": 0.04, "largest_move_of_a_host_atom_Å": 0.16, "the_cell's_moment_μB": 4, "moment_on_the_guest_μB": 3.64, "highest_filled_orbital": {"eV": 0.97, "percent_on_the_guest": 22}, "lowest_empty_orbital": {"eV": 2.15, "percent_on_the_guest": 35}}, "-2": {"nearest_atoms_Å": {"C": [2.07, 2.08, 2.08, 2.08]}, "guest_off_its_site_Å": 0.02, "largest_move_of_a_host_atom_Å": 0.19, "the_cell's_moment_μB": 5, "moment_on_the_guest_μB": 4.17, "highest_filled_orbital": {"eV": 1.2, "percent_on_the_guest": 28}, "lowest_empty_orbital": {"eV": 3.6, "percent_on_the_guest": 1}}}}, "DD-RSH-CAM": {"moments_and_shares": "Hirshfeld's and Voronoi's, in our DFT code", "nearest_atoms_of_the_replaced_atom_Å": {"C": [1.88, 1.88, 1.88, 1.89]}, "by_charge": {"+1": {"nearest_atoms_Å": {"C": [2.0, 2.0, 2.0, 2.01]}, "guest_off_its_site_Å": 0.02, "largest_move_of_a_host_atom_Å": 0.13, "the_cell's_moment_μB": 2, "moment_on_the_guest_μB": 3.6, "highest_filled_orbital": {"eV": -0.26, "percent_on_the_guest": 1}, "lowest_empty_orbital": {"eV": 1.56, "percent_on_the_guest": 18}}, "0": {"nearest_atoms_Å": {"C": [2.02, 2.03, 2.03, 2.04]}, "guest_off_its_site_Å": 0.05, "largest_move_of_a_host_atom_Å": 0.19, "the_cell's_moment_μB": 3, "moment_on_the_guest_μB": 3.82, "highest_filled_orbital": {"eV": 0.5, "percent_on_the_guest": 15}, "lowest_empty_orbital": {"eV": 1.83, "percent_on_the_guest": 19}}, "-1": {"nearest_atoms_Å": {"C": [2.03, 2.05, 2.05, 2.06]}, "guest_off_its_site_Å": 0.03, "largest_move_of_a_host_atom_Å": 0.19, "the_cell's_moment_μB": 4, "moment_on_the_guest_μB": 4.01, "highest_filled_orbital": {"eV": 0.81, "percent_on_the_guest": 15}, "lowest_empty_orbital": {"eV": 2.15, "percent_on_the_guest": 26}}, "-2": {"nearest_atoms_Å": {"C": [2.09, 2.1, 2.1, 2.1]}, "guest_off_its_site_Å": 0.01, "largest_move_of_a_host_atom_Å": 0.21, "the_cell's_moment_μB": 5, "moment_on_the_guest_μB": 4.38, "highest_filled_orbital": {"eV": 0.99, "percent_on_the_guest": 17}, "lowest_empty_orbital": {"eV": 3.82, "percent_on_the_guest": 0}}}}}, "structure": {"host": {"relaxed_in": "r²SCAN", "relaxed_by": "our DFT code", "cell": {"a": 3.078, "c": 10.077}, "sites": [["Si", "2a", 0, 0, 0], ["Si", "2b", "1/3", "2/3", 0.2501], ["C", "2a", 0, 0, 0.1874], ["C", "2b", "1/3", "2/3", 0.4381]], "starting_structure": "a calculated one from the Alexandria database"}, "defect_in_r²SCAN": {"supercell_vectors_Å": [[0.0, 0.0, 10.077], [9.233, 5.331, 0.0], [0.0, 10.662, 0.0]], "the_16_nearest_atoms_from_the_guest_by_charge_Å": {"+1": [["C", 1.56, 0.9, -0.62], ["C", -1.56, 0.91, -0.62], ["C", 0.0, -1.8, -0.62], ["C", 0.0, 0.0, 1.91], ["Si", -3.09, -0.02, 0.03], ["Si", -1.56, -2.67, 0.03], ["Si", 0.0, -1.78, -2.53], ["Si", 1.54, 0.89, -2.53], ["Si", -1.54, 0.89, -2.53], ["Si", -1.53, 2.69, 0.03], ["Si", 1.57, -2.67, 0.03], ["Si", 1.53, 2.69, 0.03], ["Si", 3.1, -0.02, 0.03], ["Si", -1.56, -0.9, 2.53], ["Si", 1.56, -0.9, 2.53], ["Si", 0.0, 1.81, 2.53]], "0": [["C", -1.63, 0.89, -0.6], ["C", -0.05, -1.86, -0.6], ["C", -0.02, -0.01, 1.96], ["C", 1.62, 0.94, -0.6], ["Si", 1.53, 0.89, -2.47], ["Si", -0.03, -1.79, -2.49], ["Si", -1.57, 0.88, -2.49], ["Si", 1.52, -2.67, 0.05], ["Si", 3.08, 0.0, 0.04], ["Si", -1.55, 2.66, 0.05], ["Si", 1.54, 2.68, 0.04], ["C", -0.02, -0.01, -3.1], ["Si", 1.53, -0.9, 2.56], ["Si", -0.01, 1.78, 2.56], ["Si", -3.12, -0.02, 0.04], ["Si", -1.58, -2.69, 0.04]], "-1": [["C", 0.0, 0.0, 1.99], ["C", 0.01, -1.92, -0.62], ["C", -1.66, 0.96, -0.62], ["C", 1.67, 0.96, -0.63], ["Si", -1.55, 0.9, -2.48], ["Si", 0.01, -1.79, -2.48], ["Si", 1.56, 0.9, -2.48], ["Si", -3.08, 0.01, 0.02], ["Si", -1.53, -2.68, 0.02], ["Si", 1.56, 2.67, 0.01], ["Si", 3.09, 0.01, 0.01], ["Si", 1.54, -2.68, 0.02], ["Si", -1.55, 2.67, 0.02], ["C", 0.0, 0.0, -3.1], ["Si", 0.0, 1.78, 2.54], ["Si", 1.54, -0.89, 2.54]], "-2": [["C", 0.0, 0.0, 2.05], ["C", -1.68, 0.97, -0.72], ["C", 0.0, -1.94, -0.72], ["C", 1.68, 0.97, -0.72], ["Si", 0.0, 1.76, 2.5], ["Si", 1.52, -0.88, 2.5], ["Si", -1.53, -0.88, 2.5], ["Si", -3.07, 0.02, -0.05], ["Si", -1.52, -2.67, -0.05], ["Si", 1.55, 2.65, -0.05], ["Si", 1.52, -2.67, -0.05], ["Si", 3.08, 0.02, -0.05], ["Si", -1.55, 2.65, -0.05], ["Si", -1.55, 0.9, -2.54], ["Si", 0.0, -1.79, -2.54], ["Si", 1.55, 0.9, -2.54]]}}}, "notes": {"on all the methods": ["Charges from +3 to −3 were calculated, in a supercell of 96 atoms whose images lie 10.1 Å apart. There, at one mean-value k-point, away from Γ, VASP relaxed 92 defect structures with PBEsol, and then, with r²SCAN, the best at each charge that the defect held. A relaxation stops, often at its first step in the second functional, once it is predicted to gain under 4 meV more in the first or 8 meV in the second (16 after its first step), and that gain is counted. One that runs out of steps may have up to 50 meV left. The size correction (after Kumagai and Oba) uses a static permittivity of 9.8 to 10.4 by axis. Of the structures in PBEsol, 16 began from random distortions on the reported site, at charges of +1, 0, −1 and −2. Where PBEsol left other forms near the best there, the lowest few were relaxed in r²SCAN too. That stage found no clearly lower state that is counted. Each of two sites of Si had its own search through the charges. The numbers here are for the site Si1, on which the defect costs least in r²SCAN, to within 0.05 eV, at a charge of 0.", "The levels on the other site are only for information, and are from r²SCAN's energies in the first supercell, counted from HSE06's valence-band top. On Si2 it costs 0.01 eV more in mid-gap, and has (+1/0) at 1.43 eV; (0/−1) at 1.92 eV; (−1/−2) at 2.49 eV.", "Only the nearest neighbours are listed, so longer bonds may be left out.", "An element's sites are numbered in the order in which the structure lists them.", "Every value leaves out spin–orbit coupling, which in r²SCAN hardly changes the host's gap.", "The host was relaxed with its symmetry kept. On a coarser k-mesh that both codes took, VASP's gap with the supercell's PAW files differs from our DFT code's in HSE06 by +0.004 eV (+0.1%), and in DD-RSH-CAM by +0.027 eV (+0.8%).", "DD-RSH-CAM's share of exact exchange comes from the electronic permittivity in r²SCAN, and wasn't made self-consistent. Fitted to the screening in the random-phase approximation on r²SCAN's bands, its inverse range is 1.45 Å⁻¹.", "The search can still miss a lower structure. In 91 settled defects of a random sample, twelve further random starting structures at each charge that they held lowered the least energy at some Fermi level by over 0.1 eV in 11, in r²SCAN's first supercell. The median of those falls was 0.4 eV (17% of the gap), and the largest 1.9 eV. Counting unstable charges too, 27 of 424 states fell by over 0.1 eV. This record's values include no such further random structures.", "To scale any error here, 0.1 eV is 3.2% of this crystal's gap in HSE06. The tests and other runs of ours that the methods' notes cite mostly used earlier builds of the programs."], "on r²SCAN": ["Aligned by the mean electrostatic potential, HSE06's valence-band top lies 0.48 eV below r²SCAN's, and its conduction-band bottom 0.05 eV above r²SCAN's, whose gap is 2.61 eV with the supercell's settings. Unless it is said below, a deep level stays put while those edges move, so its depth changes by that edge's shift.", "With r²SCAN, VASP also relaxed the states that are stable or nearly so in a larger supercell, of 184 atoms whose images lie 13.0 Å apart, and corrected them likewise. That changed their energies by −0.03 eV at +1, +0.02 eV at 0, −0.03 eV at −1 and −0.06 eV at −2. The results include those changes, while the structures and the relaxation that follows a capture are the first cell's. Any other charge takes the change of the nearest one that was repeated. Counting from the valence-band top, the first cell alone gave (+1/0) at 1.41 eV; (0/−1) at 1.96 eV; (−1/−2) at 2.50 eV.", "At a charge of +1, with two unpaired electrons and 83% of the atoms' spin on one Mn, it has 4 C at 1.91 Å, where Si had 4 C at 1.88 Å. At a charge of 0, with three unpaired electrons and 88% of the atoms' spin on one Mn, it has 4 C at 1.96 Å, where Si had 4 C at 1.88 Å. At a charge of −1, with four unpaired electrons and 92% of the atoms' spin on one Mn, it has 4 C at 1.99 to 2.03 Å, where Si had 4 C at 1.88 Å. At a charge of −2, with five unpaired electrons and 94% of the atoms' spin on one Mn, it has 4 C at 2.06 Å, where Si had 4 C at 1.88 Å.", "Of that relaxation, 0.10 eV is the correction for the cell's size, mostly for the ions' polarisation beyond it. The motion and its forces are only those within the cell. By the forces that set off that motion, the phonons' mean energy is 86 meV, and so the Huang–Rhys factor is 4.6. That makes the band 0.44 eV wide at half its height in the cold, and 0.45 eV at 300 K. The two states' parabolas cross 1.0 eV up, which is the classical barrier to capture without light. Any error in HSE06's gap passes into these energies. Stiff modes rule the phonons' mean energy, so the Huang–Rhys factor is a lower bound. This isn't the light of a transition within Mn's own d or f shells, which wasn't calculated. In our tests of an earlier version of this method in GaN, emission peaks were 0.15 to 0.9 eV too low, or 4 to 26% of its gap.", "Where Mn has a partly filled d or f shell, its levels are less sure, since r²SCAN misplaces such a shell.", "No formation energy is given at a charge of +3, where the spin that lay lowest in PBEsol had some of its charge in a band, so that the one that was kept may be an excited state.", "HSE06 often makes so wide a gap too narrow, by a few tenths of an eV or, in the widest, by over 2 eV, so levels may lie further from one edge or both than is given, and one just inside the true gap may be missed. The edges' error also passes into the formation energies of charged states, and of those with a shallow or localised carrier.", "The chemical potentials rest on energies at 0 K in r²SCAN, by our DFT code, of the elements, the host and any competing phases, each relaxed within its symmetry and searched for lower magnetic states in small cells. Those phases were picked from lists of known and predicted crystals by earlier calculations and learned potentials' estimates, so one may have been missed. Unmeasured cells that seem to be only the host with a little of the guest weren't counted."], "on HSE06": ["Our DFT code then relaxed the perfect cell and six of the defect's structures in HSE06, on the same lattice. The perfect cell's atoms hardly moved. The valence-band top and the gap of 3.14 eV are HSE06's by our DFT code for the crystal's own cell, whose atoms were relaxed likewise, but on a k-mesh and with its symmetry kept. That hardly changed the gap.", "At each structure's end our DFT code searched for a lower electronic state, with the net spin free. The atoms were held in that search, so it can miss a state that is lower only once they have moved. At a charge of +3 it found a state 0.62 eV lower, with a net moment of 2.0 μB, which isn't counted, since a carrier is in a band or a wide orbital there, which gains too much by exchange with itself in so small a cell.", "With r²SCAN, VASP also relaxed the states that are stable or nearly so in a larger supercell, of 184 atoms whose images lie 13.0 Å apart, and corrected them likewise. That changed their energies by −0.03 eV at +1, +0.02 eV at 0, −0.03 eV at −1 and −0.06 eV at −2. HSE06 wasn't run in that cell, and its energies at those charges are given the same changes. Any other charge takes the change of the nearest one that was repeated.", "As the Fermi level rises through the gap, the defect's charge goes from +1 to 0, then −1, then −2. (+1/0) lies 1.05 eV above the valence-band top and 2.09 eV below the conduction-band bottom. (0/−1) lies 1.50 eV above the valence-band top and 1.64 eV below the conduction-band bottom. (−1/−2) lies 2.11 eV above the valence-band top and 1.03 eV below the conduction-band bottom.", "Counting from the valence-band top, the study from r²SCAN's energies, in the same gap, has (+1/0) at 1.46 eV; (0/−1) at 1.91 eV; (−1/−2) at 2.48 eV.", "At a charge of +1, with two unpaired electrons and 81% of the atoms' spin on one Mn, it has 4 C at 1.91 Å, where Si had 4 C at 1.88 Å. At a charge of 0, with three unpaired electrons and 86% of the atoms' spin on one Mn, it has 4 C at 1.97 Å, where Si had 4 C at 1.88 Å. At a charge of −1, with four unpaired electrons and 86% of the atoms' spin on one Mn, it has 4 C at 2.00 to 2.03 Å, where Si had 4 C at 1.88 Å. At a charge of −2, with five unpaired electrons and 83% of the atoms' spin on one Mn, it has 4 C at 2.07 Å, where Si had 4 C at 1.88 Å.", "The defect's own relaxation in HSE06 gained 0.06 eV at +3, 0.00 eV at +1, 0.01 eV at 0, 0.01 eV at −1 and 0.01 eV at −2.", "At a charge of 0 the defect can capture an electron from the conduction-band bottom, which frees 1.64 eV. The atoms then move, by 0.7 amu^½ Å in mass-weighted distance, and give 0.38 eV to phonons, so the emission peaks at 1.26 eV. Of that relaxation, 0.10 eV is the correction for the cell's size, mostly for the ions' polarisation beyond it. The motion and its forces are only those within the cell. By the forces that set off that motion, the phonons' mean energy is 87 meV, and so the Huang–Rhys factor is 4.4. That makes the band 0.43 eV wide at half its height in the cold, and 0.45 eV at 300 K. The two states' parabolas cross 1.0 eV up, which is the classical barrier to capture without light. Any error in HSE06's gap passes into these energies. Stiff modes rule the phonons' mean energy, so the Huang–Rhys factor is a lower bound. This isn't the light of a transition within Mn's own d or f shells, which wasn't calculated. This hybrid's light, as it's calculated here, wasn't checked against measurement.", "Where Mn has a partly filled d or f shell, its levels are less sure, since its starting structures and spins come from semilocal functionals, and a hybrid too can misplace such a shell.", "HSE06 often makes so wide a gap too narrow, by a few tenths of an eV or, in the widest, by over 2 eV, so levels may lie further from one edge or both than is given, and one just inside the true gap may be missed."], "on DD-RSH-CAM": ["Our DFT code then relaxed the perfect cell and six of the defect's structures in DD-RSH-CAM, on the same lattice. The perfect cell's atoms hardly moved. The valence-band top and the gap of 3.34 eV are DD-RSH-CAM's by our DFT code for the crystal's own cell, whose atoms were relaxed likewise, but on a k-mesh and with its symmetry kept. That hardly changed the gap. DD-RSH-CAM's share of exact exchange falls from 100% at short range to 15% at long range, which is the inverse of the crystal's electronic permittivity, and is half way between at 0.3 Å.", "At each structure's end our DFT code searched for a lower electronic state, with the net spin free. The atoms were held in that search, so it can miss a state that is lower only once they have moved. For the states that count it found none more than 0.03 eV lower.", "With r²SCAN, VASP also relaxed the states that are stable or nearly so in a larger supercell, of 184 atoms whose images lie 13.0 Å apart, and corrected them likewise. That changed their energies by −0.03 eV at +1, +0.02 eV at 0, −0.03 eV at −1 and −0.06 eV at −2. DD-RSH-CAM wasn't run in that cell, and its energies at those charges are given the same changes. Any other charge takes the change of the nearest one that was repeated.", "As the Fermi level rises through the gap, the defect's charge goes from +1 to 0, then −1, then −2. (+1/0) lies 0.91 eV above the valence-band top and 2.42 eV below the conduction-band bottom. (0/−1) lies 1.41 eV above the valence-band top and 1.92 eV below the conduction-band bottom. (−1/−2) lies 1.98 eV above the valence-band top and 1.36 eV below the conduction-band bottom.", "Counting from the valence-band top, the study from r²SCAN's energies, in HSE06's gap of 3.1 eV, has (+1/0) at 1.46 eV; (0/−1) at 1.91 eV; (−1/−2) at 2.48 eV.", "At a charge of +1, with two unpaired electrons and 69% of the atoms' spin on one Mn, it has 4 C at 2.00 Å, where Si had 4 C at 1.88 Å. At a charge of 0, with three unpaired electrons and 80% of the atoms' spin on one Mn, it has 4 C at 2.03 Å, where Si had 4 C at 1.88 Å. At a charge of −1, with four unpaired electrons and 88% of the atoms' spin on one Mn, it has 4 C at 2.03 to 2.06 Å, where Si had 4 C at 1.88 Å. At a charge of −2, with five unpaired electrons and 88% of the atoms' spin on one Mn, it has 4 C at 2.09 Å, where Si had 4 C at 1.88 Å.", "In DD-RSH-CAM some of the charge is in a band at a charge of +3, so that state is left out.", "The defect's own relaxation in DD-RSH-CAM gained 0.20 eV at +1, 0.12 eV at 0, 0.06 eV at −1 and 0.04 eV at −2.", "At a charge of 0 the defect can capture an electron from the conduction-band bottom, which frees 1.92 eV. The atoms then move, by 0.6 amu^½ Å in mass-weighted distance, and give 0.28 eV to phonons, so the emission peaks at 1.64 eV. Of that relaxation, 0.10 eV is the correction for the cell's size, mostly for the ions' polarisation beyond it. The motion and its forces are only those within the cell. By the forces that set off that motion, the phonons' mean energy is 87 meV, and so the Huang–Rhys factor is 3.3. That makes the band 0.37 eV wide at half its height in the cold, and 0.38 eV at 300 K. The two states' parabolas cross 2.4 eV up, which is the classical barrier to capture without light. Any error in DD-RSH-CAM's gap passes into these energies. Stiff modes rule the phonons' mean energy, so the Huang–Rhys factor is a lower bound. This isn't the light of a transition within Mn's own d or f shells, which wasn't calculated. This hybrid's light, as it's calculated here, wasn't checked against measurement.", "Where Mn has a partly filled d or f shell, its levels are less sure, since its starting structures and spins come from semilocal functionals, and a hybrid too can misplace such a shell."]}, "run_times": ["HSE06 single point, with a search for lower states, in our DFT code (96 atoms): 147 s on 8 vCPUs (AMD EPYC).", "HSE06 relaxation, with a search for lower states, in our DFT code (96 atoms): 65 s on 8 vCPUs (AMD EPYC).", "HSE06 band edges of the host in our DFT code, 2 runs (8 atoms): 6 to 9 s each on 16 vCPUs (AMD EPYC).", "HSE06 relaxation of the host's own cell in our DFT code (8 atoms): 11 s on 8 vCPUs (AMD EPYC).", "HSE06 relaxation, with a search for lower states, in our DFT code, 6 runs (96 atoms): 16 to 24 s each on one H200.", "DD-RSH-CAM single point, with a search for lower states, in our DFT code (96 atoms): 237 s on 8 vCPUs (AMD EPYC).", "DD-RSH-CAM relaxation, with a search for lower states, in our DFT code (96 atoms): 75 s on 8 vCPUs (AMD EPYC).", "DD-RSH-CAM band edges of the host in our DFT code, 2 runs (8 atoms): 7 to 9 s each on 16 vCPUs (AMD EPYC).", "DD-RSH-CAM relaxation of the host's own cell in our DFT code (8 atoms): 19 s on 8 vCPUs (AMD EPYC).", "DD-RSH-CAM relaxation, with a search for lower states, in our DFT code, 6 runs (96 atoms): 25 to 44 s each on one H200.", "HSE06 single point, with a search for lower states, in our DFT code (96 atoms): 17 s on one H200.", "DD-RSH-CAM single point, with a search for lower states, in our DFT code (96 atoms): 32 s on one H200.", "HSE06 single point of a reference in our DFT code, 2 runs (2 to 29 atoms): 7 to 1,028 s each on 8 vCPUs (AMD EPYC, Intel Xeon).", "r²SCAN single point, with a search for lower states, in our DFT code, 5 runs (96 atoms): 35 to 141 s each on 8 vCPUs (AMD EPYC, Intel Xeon).", "r²SCAN single point of a reference in our DFT code, 2 runs (2 to 29 atoms): 2 to 75 s each on 8 vCPUs (AMD EPYC)."]}